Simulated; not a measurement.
{"formula": "Sc4RuPd2Sn", "space_group": "R-3m", "property": "Mössbauer parameters", "of": {"nucleus": "99Ru"}, "method": {"name": "r²SCAN", "program": "dft", "known_error": "In our tests its isomer shifts missed 11 measured ones by 0.06 mm/s on average, of a range of 1.9."}, "notes": ["The parameters are for atoms at rest. Velocities are for the γ ray of 89.4 keV. The coupling is eQVzz, for the excited level's tabulated quadrupole moment Q of +231 mb (Stone, IAEA, INDC(NDS)-0833, 2021).", "The isomer shift is against Ru metal, from the density at the nucleus by a straight line that is fitted to the measured shifts of 11 sites. Four of those are complex ions, which we calculated in salts of our own choice. We haven't compared this nucleus's calculated couplings with measured ones.", "Spin–orbit coupling is left out, which can move the gradients at and beside Sn. In our tests it moved some heavy elements' by next to nothing, and Bi's in Bi₂Se₃ by over half."], "values": {"sites": {"Ru": {"isomer_shift_mm_per_s": 0.1, "quadrupole_coupling_mm_per_s": 0.34, "Vzz_1e21_V_per_m2": 4.34, "asymmetry": 0, "Vzz_axis": "along c (towards a neighbouring Sc)"}}}, "structure": {"cell": {"a": 4.705, "c": 23.32}, "sites": [["Sc", "6c", 0, 0, 0.1149], ["Sc", "6c", 0, 0, 0.3682], ["Ru", "3a", 0, 0, 0], ["Pd", "6c", 0, 0, 0.249], ["Sn", "3b", 0, 0, 0.5]], "relaxed_in": "r²SCAN", "starting_structure": "a calculated one from the Alexandria database"}, "ground_state": {"method": "r²SCAN", "program": "dft", "energy_above_hull_meV_per_atom": 61, "magnetic_order": "none"}, "notes_on_the_results": {"notes": ["By Löwdin's projections, Ru's d orbitals hold 7.64 electrons, and dxy + dx²−y² − (dxz + dyz)/2 − dz² is +0.06, with z along the axis of Vzz. These counts move charge from anions to cations, so they compare only between sites with like neighbours, and to about 0.03 electron. A positive imbalance makes Vzz more positive, but uneven p orbitals, which aren't counted, often outweigh it."]}, "run_times": {"this_property": ["r²SCAN single point with electric field gradients, 2 runs (8 atoms): 9 s (1,372 k-points) and 12 s (2,916 k-points) on 16 vCPUs (AMD EPYC).", "r²SCAN single point (8 atoms, 784 k-points): 26 s on 4 vCPUs (AMD EPYC).", "Together these used 7.3 vCPU-minutes."]}}